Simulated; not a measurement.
{"step": "CH3NCH2* → CH3NCH* + H*", "face": "NiSi₂(111)", "about": "Part of a network of reactions for the thermal atomic layer deposition of NiSi2 on itself. The slab was cut from the crystal at rev-vdW-DF2's lattice (a = 5.437 Å), and is 10.9 Å thick, with its lowest 50% of atoms held and Si outermost. In rev-vdW-DF2 it had the lowest surface energy of 18 endings of 9 low-index faces that aren't polar, each in its smallest cell, at chemical potentials midway between those of the film's equilibria with its two neighbouring solids. In rev-vdW-DF2's tests of this slab with Cl, CO and an adatom, a finer k-mesh than the energies' moved an energy of adsorption by up to 0.02 eV (2.5%), a wider cell (where the site was the same) by 0.009 eV (1.1%), and more held layers by 0.01 eV (1.2%), where the percentages are of those energies' mean size.", "method": "Plane-wave PAW DFT in our DFT code. rev-vdW-DF2 made the structures and vibrations, from starts that learned potentials proposed, and r²SCAN+rVV10, optB88-vdW and RPBE are single points on those structures. optB88-vdW is close kin to rev-vdW-DF2, so their agreement shows little, and RPBE has no dispersion, so it binds large fragments too weakly. A star marks what is adsorbed. Each fragment is alone in its cell on a clean face, where a film that grows is crowded and rough. Energies are electronic, with no zero-point energy unless they say so. The slab is Ni36Si72, with its lowest 54 atoms held, in a cell of 1.15 nm² by 27.5 Å, with a dipole correction. Its k-mesh is 2×2 shifted for structures and 3×3 shifted for energies, which are extrapolated from a Gaussian smearing of 0.2 eV. Each energy had a search for lower electronic states. rev-vdW-DF2's also tested for a magnet, and the other methods have spin only where it found one. Wavenumbers are with the slab held still, so by the reduced mass the stretch of a bond to one of its atoms is too low, by up to about half where that atom is much the lighter. Reactants and products are each at their lowest found, and apart, from runs that aren't among those timed here. Free molecules and solids were relaxed in rev-vdW-DF2 too, in cells and meshes of their own, and each method has one cutoff for them and the slab. Atoms count as bonded within 1.22 times the sum of their covalent radii plus 0.1 Å, and hollows of different stacking aren't told apart.", "search": "The learned potential PET-MAD began 18 scans and 40 guesses with the bonds half made, and refined the lowest, which it also tried at 24 other places. Another learned potential climbed from 32 copies of the lowest tops. DFT tried 4 of the lowest paths, and a lower one may exist. Moves between sites and conformers are taken to be faster than the step. One calculator jumped between all these structures, which is the likely cause of any warning on its trajectory's energy.", "known_errors": ["Against 15 barriers of small molecules on Ru, Rh, Ir and NiAl, derived from measurements (three are those of functionals that match molecular beams, one of them RPBE), the mean absolute error was 0.41 eV (46% of the mean size) in rev-vdW-DF2, 0.50 (55%) in r²SCAN+rVV10, 0.35 (39%) in optB88-vdW and 0.16 (18%) in RPBE. On average rev-vdW-DF2 put the 7 from the gas 0.56 eV (77%) too low, the 5 splittings on the surface 0.29 eV (31%) too low and the 3 recombinations 0.28 eV (22%) too high. In rev-vdW-DF2, 29 differences between them of over 0.2 eV (0.87 on average) were 58% off, and 86% had the right sign. So rev-vdW-DF2 missed our pass mark (0.2 eV and 25%, with differences under 50% off and 85% right in sign). RPBE met it. Trends between faces are barely tested. No measured case had a halogen, a precursor or a large ligand, or was on Mo or a silicide.", "A random 162 steps were searched again on PET-MAD alone, about three times as hard and from another seed. In rev-vdW-DF2 its top was over 0.1 eV lower (about 14% of a typical barrier) in 24, and that much higher in 11. Only 10 of the lower ones were converged saddles that lead to the products, and those were at most 0.5 eV lower.", "As a test of the program alone, VASP made r²SCAN+rVV10 single points on the same structures for 1099 steps of smaller fragments without spin. Its barriers differed from our DFT code's by a mean 0.004 eV (0.6% of their mean size), and by at most 0.03."], "outcome": "The top is a saddle that was converged on DFT's forces, with a negative curvature along its mode. DFT relaxations from its two sides gave the structures before and after it. Those could stop at 0.05 eV/Å, so either may be a shelf and no true minimum.", "top_above_the_reactants_eV": {"rev-vdW-DF2": 0.84, "r²SCAN+rVV10": 0.91, "optB88-vdW": 0.86, "RPBE": 0.88, "range": "0.07 eV, 8% of their mean size (0.07 eV without RPBE)"}, "top_above_the_free_molecule_eV": {"rev-vdW-DF2": -0.51, "r²SCAN+rVV10": -0.59, "optB88-vdW": -0.55, "RPBE": 0.29, "range": "0.88 eV, 181% of their mean size (0.08 eV without RPBE)", "signs": "differ, but only by RPBE's"}, "reaction_energy_eV": {"rev-vdW-DF2": 0.32, "r²SCAN+rVV10": 0.26, "optB88-vdW": 0.35, "RPBE": 0.38, "range": "0.12 eV, 37% of their mean size (0.09 eV without RPBE)", "signs": "agree"}, "rates": {"about": "By transition-state theory, at kT/h over the highest in free energy of the top and the two sides, with no tunnelling, diffusion or count of equivalent paths. Where two fragments meet, a constant is per site, and is to be multiplied by both coverages. The adsorbate's atoms vibrate harmonically on a rigid slab, with imaginary modes and those under 50 cm⁻¹ raised to that, which understates the entropy of what is loosely bound.", "°C": [200, 300, 400], "forward": {"rev-vdW-DF2_zero_point_change_to_the_top_eV": -0.15, "rev-vdW-DF2_prefactor_over_the_top_at_300_°C_per_s": "5.7e+12", "log10_rate_constant_per_s": {"rev-vdW-DF2": [5.3, 6.7, 7.6], "r²SCAN+rVV10": [4.6, 6.1, 7.1], "optB88-vdW": [5.1, 6.5, 7.5], "RPBE": [4.9, 6.3, 7.4], "range": [0.7, 0.6, 0.5], "range_without_RPBE": [0.7, 0.6, 0.5]}}, "backward": {"rev-vdW-DF2_zero_point_change_to_the_top_eV": -0.03, "rev-vdW-DF2_prefactor_over_the_top_at_300_°C_per_s": "6.7e+12", "log10_rate_constant_per_s": {"rev-vdW-DF2": [7.6, 8.5, 9.2], "r²SCAN+rVV10": [6.3, 7.4, 8.3], "optB88-vdW": [7.8, 8.7, 9.3], "RPBE": [7.8, 8.7, 9.4], "range": [1.5, 1.3, 1.1], "range_without_RPBE": [1.5, 1.3, 1.0]}}, "from_the_gas": {"about": "Of an ideal gas that is trapped at every collision, and then either leaves or takes this step, on 15 sites a nm².", "collisions_per_site_and_s_at_10_Pa": [12000.0, 11000.0, 10000.0], "log10_chance_per_collision": {"rev-vdW-DF2": [0.0, -0.1, -0.4], "r²SCAN+rVV10": [0.0, 0.0, -0.1], "optB88-vdW": [0.0, -0.1, -0.2], "RPBE": [-7.0, -6.5, -6.1], "range": [7.0, 6.5, 6.0], "range_without_RPBE": [0.0, 0.1, 0.3]}}}, "in_rev-vdW-DF2": {"apart": {"CH3NCH2*": "C to 1 Si; N to 1 Si", "CH3NCH*": "C to 1 Ni and 1 Si; N to 1 Si", "H*": "H to 1 Si"}, "along_the_path": {"before": {"eV_against_the_top_on_the_structures_mesh": -0.85, "parting_C1–H3_Å": 1.11, "bonded": "C to 1 Si; N to 1 Si"}, "top": {"eV_against_the_top_on_the_structures_mesh": 0.0, "parting_C1–H3_Å": 1.7, "bonded": "C to 1 Si; H to 1 Si; N to 1 Si"}, "after": {"eV_against_the_top_on_the_structures_mesh": -0.46, "parting_C1–H3_Å": 3.04, "bonded": "C to 1 Si; H to 1 Si; N to 1 Si"}}, "at_the_top": {"bonds_to_the_slab_Å": {"C1–Si(s)": [2.0], "H3–Si(s)": [1.62], "N4–Si(s)": [1.85]}, "own_bonds_Å": {"C1–H2": 1.1, "C1–N4": 1.35, "N4–C5": 1.47, "C5–H6": 1.1, "C5–H7": 1.1, "C5–H8": 1.1}, "bader_charge_e": -1.4, "bader_charges_e": {"C1": -0.06, "H2": 0.05, "H3": -0.41, "N4": -1.38, "C5": 0.31, "H6": 0.03, "H7": 0.03, "H8": 0.03}, "work_function_eV": {"clean": 4.74, "with_it": 4.07}, "largest_move_of_a_slab_atom_Å": 0.46, "wavenumbers_cm-1": "776i 77 117 179 252 286 398 427 624 798 804 962 1079 1099 1247 1262 1398 1430 1437 1473 2927 2971 2993 3021", "structure_Å": "C1 0.00 0.00 1.69; H2 0.04 0.47 2.69; H3 1.51 0.72 1.37; N4 0.27 -1.32 1.68; C5 0.86 -1.95 2.87; H6 1.89 -1.59 3.02; H7 0.87 -3.04 2.73; H8 0.26 -1.70 3.75; Si(s) -1.10 0.82 0.25; Si(s) 2.36 1.01 0.02; Si(s) 0.45 -2.16 0.04"}}, "notes": ["No barrier was sought between the gas and its adsorbed state."], "run_times": ["a search for a fragment's poses with the learned potential PET-MAD (116 atoms): 605 s on 16 vCPUs (AMD EPYC).", "a search for a step's saddles with the learned potential PET-MAD (116 atoms): 1,220 s on 16 vCPUs (AMD EPYC).", "rev-vdW-DF2 search for a saddle and its ends in our DFT code, with the learned potential PET-MAD choosing the steps, 2 runs (116 atoms): 432 to 778 s each on 16 vCPUs (AMD EPYC).", "rev-vdW-DF2 relaxation of a slab in our DFT code (108 atoms): 33 s on 16 vCPUs (AMD EPYC).", "rev-vdW-DF2 single point on a slab in our DFT code, with a search for lower electronic states, 3 runs (108 to 116 atoms): 26 to 761 s each on 16 vCPUs (AMD EPYC, Intel Xeon).", "r²SCAN+rVV10 single point on a slab in our DFT code, with a search for lower electronic states, 2 runs (108 to 116 atoms): 128 to 203 s each on 16 vCPUs (AMD EPYC, Intel Xeon).", "optB88-vdW single point on a slab in our DFT code, with a search for lower electronic states, 2 runs (108 to 116 atoms): 47 to 51 s each on 16 vCPUs (AMD EPYC).", "RPBE single point on a slab in our DFT code, with a search for lower electronic states, 2 runs (108 to 116 atoms): 45 to 117 s each on 16 vCPUs (AMD EPYC, Intel Xeon).", "searches for saddles and their ends with a learned potential, and not DFT (116 atoms): 21 s on one shared H100.", "rev-vdW-DF2 force constants of an adsorbate by finite differences in our DFT code, 2 runs (116 atoms): 760 to 857 s each on 16 vCPUs (Intel Xeon)."]}